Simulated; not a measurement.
{"formula": "FeCo5", "space_group": "Cmmm", "property": "magnetic moments under pressure", "method": {"name": "r²SCAN, from cells of slightly less and more volume with the shape and atoms relaxed, at 0 K", "program": "dft", "known_error": "In our tests of r²SCAN on three strongly magnetic metals, the net moment's fall with pressure was within 12% of the measured one in two of them, but three times too small in YFe₂, and in 29 crystals whose d ln m/d ln V was 1 or more, another meta-GGA found no magnetic order in half, and typically differed by a factor of two in the rest."}, "notes": ["The remaining notes are on the crystal's structure and ground state.", "r²SCAN puts the magnetic metals Cr, Fe and Co too low in energy beside many of their compounds, so one that has been made can seem unstable, most of all where that element is among its competing phases.", "r²SCAN can give a metal moments that are too large, or that the real one lacks, and can choose the wrong order."], "structure": {"cell": {"a": 3.508, "b": 10.685, "c": 3.518}, "sites": [["Fe", "2a", 0, 0, 0], ["Co", "2c", 0.5, 0, 0.5], ["Co", "4i", 0, 0.3293, 0], ["Co", "4j", 0, 0.1695, 0.5]], "relaxed_in": "r²SCAN", "starting_structure": "a calculated one from the Alexandria database"}, "values": {"log_moment_slope_with_log_volume": 0.38, "hydrostatic_bulk_modulus_GPa": 210}, "ground_state": {"method": "r²SCAN", "program": "dft", "energy_above_hull_meV_per_atom": 59, "magnetic_order": "ferromagnetic"}, "notes_on_the_results": {"notes": ["With 2% less and more volume (steps of 0.02 in ln V), and the shape and atoms relaxed, in the same magnetic order, the pressure changes by +4.40 and −3.98 GPa, which is a bulk modulus of 210 GPa. Each 1% of volume changes a by 0.28%, b by 0.33% and c by 0.39%.", "The integral of the spin density's size, which is 2.24 μB per atom, changes by −0.76% when squeezed and by +0.76% when stretched, so d ln m/d ln V is 0.38. The net moment changes by −0.066 and +0.070 μB per formula unit."]}, "run_times": {"this_property": ["r²SCAN relaxation in a fixed cell, 6 runs (6 atoms, 1,344 k-points, spin-polarised): from 13 s (1 step) to 27 s (3 steps) on 16 vCPUs (AMD EPYC), summing to 2.2 min."]}}